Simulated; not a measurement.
{"formula": "Rb2ZnH4", "space_group": "Pnma", "property": "infrared spectrum", "method": {"name": "r²SCAN, from the harmonic vibrations at Γ and the Born charges", "program": "dft", "known_error": "In our tests of r²SCAN on 200 measured infrared and Raman lines of 41 crystals, half of the frequencies were within 1.6% and nine in ten within 7%, soft ones worst, but no intensity was compared with a measurement."}, "notes": ["By symmetry, the optical modes are 13Ag + 8B1g + 13B2g + 8B3g, seen in Raman spectra alone; 12B1u + 7B2u + 12B3u, seen in infrared spectra alone; and 8Au, seen in neither.", "Only a few kinds of bond are examined in naming a mode's motion, so it may also stretch others.", "The lines are at their harmonic, transverse frequencies. Stability away from Γ wasn't calculated. Intensities are areas, averaged over directions and for a mole of the formula as it's written. A relative one has the largest as 100, and is null where symmetry forbids the line. Brackets give the direction of the field that is absorbed. Only the main shares of the kinetic energy are given.", "The remaining notes are on the crystal's structure and ground state.", "The gap in r²SCAN is typically 20 to 30% too narrow, by our tests."], "caution": "Some of these results are doubtful; see the notes after them.", "structure": {"cell": {"a": 8.142, "b": 5.997, "c": 10.55}, "sites": [["Rb", "4c", 0.0172, 0.25, 0.185], ["Rb", "4c", 0.3407, 0.25, 0.9045], ["Zn", "4c", 0.2578, 0.25, 0.5825], ["H", "4c", 0.1949, 0.25, 0.4337], ["H", "4c", 0.459, 0.25, 0.5937], ["H", "8d", 0.1835, 0.0261, 0.652]], "relaxed_in": "r²SCAN", "starting_structure": "a calculated one from the Materials Project"}, "values": {"infrared_active_lines": 31, "strongest_line_cm-1": 651, "its_intensity_km_per_mol": 1262, "total_intensity_km_per_mol": 7217, "highest_polar_longitudinal_frequency_cm-1": 1559, "lines": [{"frequency_cm-1": 47, "symmetry": "Ag", "relative_intensity": null, "raman_active": true, "kinetic_energy": "Rb 82%, Zn 17%"}, {"frequency_cm-1": 47, "symmetry": "B1u (∥ c)", "relative_intensity": 0, "raman_active": false, "kinetic_energy": "Rb 80%, Zn 19%"}, {"frequency_cm-1": 53, "symmetry": "Au", "relative_intensity": null, "raman_active": false, "kinetic_energy": "Rb 71%, Zn 27%"}, {"frequency_cm-1": 55, "symmetry": "B1g", "relative_intensity": null, "raman_active": true, "kinetic_energy": "Rb 91%"}, {"frequency_cm-1": 55, "symmetry": "B3g", "relative_intensity": null, "raman_active": true, "kinetic_energy": "Rb 83%, Zn 16%"}, {"frequency_cm-1": 57, "symmetry": "Ag", "relative_intensity": null, "raman_active": true, "kinetic_energy": "Rb 99%"}, {"frequency_cm-1": 61, "symmetry": "B2g", "relative_intensity": null, "raman_active": true, "kinetic_energy": "Rb 99%"}, {"frequency_cm-1": 61, "symmetry": "Au", "relative_intensity": null, "raman_active": false, "kinetic_energy": "Rb 99%"}, {"frequency_cm-1": 61, "symmetry": "B3u (∥ a)", "relative_intensity": 0, "raman_active": false, "kinetic_energy": "Rb 98%"}, {"frequency_cm-1": 65, "symmetry": "B2g", "relative_intensity": null, "raman_active": true, "kinetic_energy": "Rb 94%"}, {"frequency_cm-1": 67, "symmetry": "B1g", "relative_intensity": null, "raman_active": true, "kinetic_energy": "Rb 71%, Zn 28%"}, {"frequency_cm-1": 67, "symmetry": "Ag", "relative_intensity": null, "raman_active": true, "kinetic_energy": "Rb 78%, Zn 21%"}, {"frequency_cm-1": 71, "symmetry": "B3g", "relative_intensity": null, "raman_active": true, "kinetic_energy": "Rb 97%"}, {"frequency_cm-1": 71, "symmetry": "Ag", "relative_intensity": null, "raman_active": true, "kinetic_energy": "Rb 93%"}, {"frequency_cm-1": 71, "symmetry": "B3u (∥ a)", "relative_intensity": 0, "raman_active": false, "kinetic_energy": "Rb 98%"}, {"frequency_cm-1": 73, "symmetry": "B1u (∥ c)", "relative_intensity": 0, "raman_active": false, "kinetic_energy": "Rb 92%"}, {"frequency_cm-1": 76, "symmetry": "B3u (∥ a)", "relative_intensity": 0, "raman_active": false, "kinetic_energy": "Rb 95%"}, {"frequency_cm-1": 77, "symmetry": "B2u (∥ b)", "relative_intensity": 0, "raman_active": false, "kinetic_energy": "Rb 100%"}, {"frequency_cm-1": 81, "symmetry": "B2g", "relative_intensity": null, "raman_active": true, "kinetic_energy": "Rb 75%, Zn 24%"}, {"frequency_cm-1": 86, "symmetry": "B2g", "relative_intensity": null, "raman_active": true, "kinetic_energy": "Rb 88%"}, {"frequency_cm-1": 94, "symmetry": "B1u (∥ c)", "relative_intensity": 0, "raman_active": false, "kinetic_energy": "Rb 98%"}, {"frequency_cm-1": 99, "symmetry": "Au", "relative_intensity": null, "raman_active": false, "kinetic_energy": "Zn 67%, Rb 29%", "motion": "shifts ZnH₄ groups"}, {"frequency_cm-1": 102, "symmetry": "B2u (∥ b)", "relative_intensity": 6, "raman_active": false, "kinetic_energy": "Zn 67%, Rb 29%", "motion": "shifts ZnH₄ groups"}, {"frequency_cm-1": 104, "symmetry": "B1u (∥ c)", "relative_intensity": 3, "raman_active": false, "kinetic_energy": "Zn 71%, Rb 25%", "motion": "shifts ZnH₄ groups"}, {"frequency_cm-1": 104, "symmetry": "B3g", "relative_intensity": null, "raman_active": true, "kinetic_energy": "Zn 77%, Rb 19%", "motion": "shifts ZnH₄ groups"}, {"frequency_cm-1": 107, "symmetry": "Ag", "relative_intensity": null, "raman_active": true, "kinetic_energy": "Zn 78%, Rb 18%", "motion": "shifts ZnH₄ groups"}, {"frequency_cm-1": 109, "symmetry": "B1g", "relative_intensity": null, "raman_active": true, "kinetic_energy": "Zn 59%, Rb 38%", "motion": "shifts ZnH₄ groups"}, {"frequency_cm-1": 110, "symmetry": "B3u (∥ a)", "relative_intensity": 3, "raman_active": false, "kinetic_energy": "Zn 79%, Rb 19%", "motion": "shifts ZnH₄ groups"}, {"frequency_cm-1": 112, "symmetry": "B2g", "relative_intensity": null, "raman_active": true, "kinetic_energy": "Zn 81%, Rb 17%", "motion": "shifts ZnH₄ groups"}, {"frequency_cm-1": 115, "symmetry": "Ag", "relative_intensity": null, "raman_active": true, "kinetic_energy": "Zn 68%, Rb 30%", "motion": "shifts ZnH₄ groups"}, {"frequency_cm-1": 115, "symmetry": "B1u (∥ c)", "relative_intensity": 2, "raman_active": false, "kinetic_energy": "Zn 65%, Rb 33%", "motion": "shifts ZnH₄ groups"}, {"frequency_cm-1": 115, "symmetry": "B2g", "relative_intensity": null, "raman_active": true, "kinetic_energy": "Zn 70%, Rb 28%", "motion": "shifts ZnH₄ groups"}, {"frequency_cm-1": 118, "symmetry": "B3u (∥ a)", "relative_intensity": 2, "raman_active": false, "kinetic_energy": "Zn 79%, Rb 19%", "motion": "shifts ZnH₄ groups"}, {"frequency_cm-1": 300, "symmetry": "B3g", "relative_intensity": null, "raman_active": true, "kinetic_energy": "H 99%", "motion": "turns ZnH₄ groups"}, {"frequency_cm-1": 310, "symmetry": "B2u (∥ b)", "relative_intensity": 0, "raman_active": false, "kinetic_energy": "H 99%", "motion": "turns ZnH₄ groups"}, {"frequency_cm-1": 322, "symmetry": "Au", "relative_intensity": null, "raman_active": false, "kinetic_energy": "H 100%", "motion": "turns ZnH₄ groups"}, {"frequency_cm-1": 330, "symmetry": "B1g", "relative_intensity": null, "raman_active": true, "kinetic_energy": "H 99%", "motion": "turns ZnH₄ groups"}, {"frequency_cm-1": 349, "symmetry": "B2u (∥ b)", "relative_intensity": 0, "raman_active": false, "kinetic_energy": "H 100%", "motion": "turns ZnH₄ groups"}, {"frequency_cm-1": 352, "symmetry": "Ag", "relative_intensity": null, "raman_active": true, "kinetic_energy": "H 99%", "motion": "turns ZnH₄ groups"}, {"frequency_cm-1": 353, "symmetry": "Au", "relative_intensity": null, "raman_active": false, "kinetic_energy": "H 99%", "motion": "turns ZnH₄ groups"}, {"frequency_cm-1": 363, "symmetry": "B1u (∥ c)", "relative_intensity": 0, "raman_active": false, "kinetic_energy": "H 100%", "motion": "turns ZnH₄ groups"}, {"frequency_cm-1": 364, "symmetry": "B3g", "relative_intensity": null, "raman_active": true, "kinetic_energy": "H 100%", "motion": "turns ZnH₄ groups"}, {"frequency_cm-1": 367, "symmetry": "B2g", "relative_intensity": null, "raman_active": true, "kinetic_energy": "H 100%", "motion": "turns ZnH₄ groups"}, {"frequency_cm-1": 380, "symmetry": "B1g", "relative_intensity": null, "raman_active": true, "kinetic_energy": "H 100%", "motion": "turns ZnH₄ groups"}, {"frequency_cm-1": 383, "symmetry": "B3u (∥ a)", "relative_intensity": 0, "raman_active": false, "kinetic_energy": "H 100%", "motion": "turns ZnH₄ groups"}, {"frequency_cm-1": 618, "symmetry": "B1u (∥ c)", "relative_intensity": 98, "raman_active": false, "kinetic_energy": "H 96%", "motion": "bends ZnH₄ groups"}, {"frequency_cm-1": 635, "symmetry": "B2u (∥ b)", "relative_intensity": 99, "raman_active": false, "kinetic_energy": "H 96%", "motion": "bends ZnH₄ groups"}, {"frequency_cm-1": 645, "symmetry": "Au", "relative_intensity": null, "raman_active": false, "kinetic_energy": "H 97%", "motion": "bends ZnH₄ groups"}, {"frequency_cm-1": 651, "symmetry": "B3u (∥ a)", "relative_intensity": 100, "raman_active": false, "kinetic_energy": "H 97%", "motion": "bends ZnH₄ groups"}, {"frequency_cm-1": 653, "symmetry": "Ag", "relative_intensity": null, "raman_active": true, "kinetic_energy": "H 97%", "motion": "bends ZnH₄ groups"}, {"frequency_cm-1": 660, "symmetry": "B3g", "relative_intensity": null, "raman_active": true, "kinetic_energy": "H 97%", "motion": "bends ZnH₄ groups"}, {"frequency_cm-1": 664, "symmetry": "B1u (∥ c)", "relative_intensity": 1, "raman_active": false, "kinetic_energy": "H 97%", "motion": "bends ZnH₄ groups"}, {"frequency_cm-1": 666, "symmetry": "B1g", "relative_intensity": null, "raman_active": true, "kinetic_energy": "H 97%", "motion": "bends ZnH₄ groups"}, {"frequency_cm-1": 681, "symmetry": "B2g", "relative_intensity": null, "raman_active": true, "kinetic_energy": "H 98%", "motion": "bends ZnH₄ groups"}, {"frequency_cm-1": 694, "symmetry": "Ag", "relative_intensity": null, "raman_active": true, "kinetic_energy": "H 98%", "motion": "bends ZnH₄ groups"}, {"frequency_cm-1": 719, "symmetry": "Au", "relative_intensity": null, "raman_active": false, "kinetic_energy": "H 100%", "motion": "bends ZnH₄ groups"}, {"frequency_cm-1": 720, "symmetry": "B3u (∥ a)", "relative_intensity": 4, "raman_active": false, "kinetic_energy": "H 99%", "motion": "bends ZnH₄ groups"}, {"frequency_cm-1": 721, "symmetry": "Ag", "relative_intensity": null, "raman_active": true, "kinetic_energy": "H 100%", "motion": "bends ZnH₄ groups"}, {"frequency_cm-1": 723, "symmetry": "B2u (∥ b)", "relative_intensity": 1, "raman_active": false, "kinetic_energy": "H 100%", "motion": "bends ZnH₄ groups"}, {"frequency_cm-1": 727, "symmetry": "B3u (∥ a)", "relative_intensity": 0, "raman_active": false, "kinetic_energy": "H 99%", "motion": "bends ZnH₄ groups"}, {"frequency_cm-1": 728, "symmetry": "B1g", "relative_intensity": null, "raman_active": true, "kinetic_energy": "H 100%", "motion": "bends ZnH₄ groups"}, {"frequency_cm-1": 730, "symmetry": "B2g", "relative_intensity": null, "raman_active": true, "kinetic_energy": "H 99%", "motion": "bends ZnH₄ groups"}, {"frequency_cm-1": 734, "symmetry": "B3g", "relative_intensity": null, "raman_active": true, "kinetic_energy": "H 100%", "motion": "bends ZnH₄ groups"}, {"frequency_cm-1": 745, "symmetry": "B2g", "relative_intensity": null, "raman_active": true, "kinetic_energy": "H 99%", "motion": "bends ZnH₄ groups"}, {"frequency_cm-1": 750, "symmetry": "B1u (∥ c)", "relative_intensity": 0, "raman_active": false, "kinetic_energy": "H 100%", "motion": "bends ZnH₄ groups"}, {"frequency_cm-1": 1446, "symmetry": "Ag", "relative_intensity": null, "raman_active": true, "kinetic_energy": "H 99%", "motion": "stretches Zn–H antisymmetrically"}, {"frequency_cm-1": 1457, "symmetry": "B1u (∥ c)", "relative_intensity": 73, "raman_active": false, "kinetic_energy": "H 99%", "motion": "stretches Zn–H antisymmetrically"}, {"frequency_cm-1": 1460, "symmetry": "B2g", "relative_intensity": null, "raman_active": true, "kinetic_energy": "H 99%", "motion": "stretches Zn–H antisymmetrically"}, {"frequency_cm-1": 1465, "symmetry": "B3u (∥ a)", "relative_intensity": 83, "raman_active": false, "kinetic_energy": "H 99%", "motion": "stretches Zn–H antisymmetrically"}, {"frequency_cm-1": 1472, "symmetry": "Ag", "relative_intensity": null, "raman_active": true, "kinetic_energy": "H 99%", "motion": "stretches Zn–H antisymmetrically"}, {"frequency_cm-1": 1477, "symmetry": "B2u (∥ b)", "relative_intensity": 85, "raman_active": false, "kinetic_energy": "H 99%", "motion": "stretches Zn–H antisymmetrically"}, {"frequency_cm-1": 1478, "symmetry": "B1g", "relative_intensity": null, "raman_active": true, "kinetic_energy": "H 99%", "motion": "stretches Zn–H antisymmetrically"}, {"frequency_cm-1": 1478, "symmetry": "Au", "relative_intensity": null, "raman_active": false, "kinetic_energy": "H 99%", "motion": "stretches Zn–H antisymmetrically"}, {"frequency_cm-1": 1478, "symmetry": "B3g", "relative_intensity": null, "raman_active": true, "kinetic_energy": "H 99%", "motion": "stretches Zn–H antisymmetrically"}, {"frequency_cm-1": 1481, "symmetry": "B1u (∥ c)", "relative_intensity": 6, "raman_active": false, "kinetic_energy": "H 99%", "motion": "stretches Zn–H antisymmetrically"}, {"frequency_cm-1": 1487, "symmetry": "B2g", "relative_intensity": null, "raman_active": true, "kinetic_energy": "H 99%", "motion": "stretches Zn–H antisymmetrically"}, {"frequency_cm-1": 1501, "symmetry": "B3u (∥ a)", "relative_intensity": 0, "raman_active": false, "kinetic_energy": "H 99%", "motion": "stretches Zn–H antisymmetrically"}, {"frequency_cm-1": 1554, "symmetry": "Ag", "relative_intensity": null, "raman_active": true, "kinetic_energy": "H 100%", "motion": "stretches Zn–H symmetrically"}, {"frequency_cm-1": 1557, "symmetry": "B1u (∥ c)", "relative_intensity": 2, "raman_active": false, "kinetic_energy": "H 100%", "motion": "stretches Zn–H symmetrically"}, {"frequency_cm-1": 1558, "symmetry": "B3u (∥ a)", "relative_intensity": 0, "raman_active": false, "kinetic_energy": "H 100%", "motion": "stretches Zn–H symmetrically"}, {"frequency_cm-1": 1559, "symmetry": "B2g", "relative_intensity": null, "raman_active": true, "kinetic_energy": "H 100%", "motion": "stretches Zn–H symmetrically"}]}, "ground_state": {"method": "r²SCAN", "program": "dft", "energy_above_hull_meV_per_atom": 0, "magnetic_order": "none"}, "notes_on_the_results": {"notes": ["The second strongest line, at 635 cm⁻¹, is 99% as strong as the strongest, so a small error could make them change places.", "The Born charges, as means over directions and each element's atoms, are 1.10 for Rb, 0.81 for Zn and −0.75 for H."]}, "run_times": {"this_property": ["r²SCAN DFPT Γ-point phonons, permittivity and Born charges with their ground state (28 atoms, 24 k-points, further k-points of its own for the field's response): 58 s on 16 vCPUs (AMD EPYC)."]}}